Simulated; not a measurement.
{"formula": "Mn2AlCr3S8", "space_group": "R-3m", "property": "refractive index and optical absorption", "method": {"name": "r²SCAN by independent particles, moved to HSE06's gap, without excitons, local fields, phonons or spin–orbit coupling", "program": "dft", "known_error": "We have no test on magnets, and in our tests on 54 other crystals with direct gaps over 1.2 eV, it missed the refractive index measured below the gap by 3% on average."}, "notes": ["In a magnet one shift for all transitions is crude, and those within an ion's own shell, which colour many such crystals, are missing.", "HSE06 can open a false gap in a magnetic chalcogenide, pnictide or intermetallic compound of V, Cr, Fe, Co or Ni that is really a metal, or make a real gap far too wide: in one of our tests three times the measured one.", "The onsets share the error of HSE06's gap. In our tests on 44 magnetic insulators of 3d metals, HSE06 missed the measured gap, mostly an edge of absorption, by 0.7 eV on average, and was usually too wide.", "The remaining notes are on the crystal's structure and ground state.", "r²SCAN can choose the wrong magnetic order, or give one to a crystal that really has none."], "caution": "The crystal's structure or ground state is in some doubt; see the notes after the results.", "structure": {"cell": {"a": 7.162, "c": 17.458}, "sites": [["Mn", "6c", 0, 0, 0.3757], ["Al", "3a", 0, 0, 0], ["Cr", "9d", 0.5, 0, 0.5], ["S", "6c", 0, 0, 0.2383], ["S", "18h", 0.1518, 0.8482, 0.0864]], "relaxed_in": "r²SCAN", "starting_structure": "a calculated one, made by putting other elements into a structure from the Materials Project or the Crystallography Open Database and relaxing it with the learned potential PET-OMat"}, "values": {"refractive_index_at_long_wavelengths": 2.67, "electronic_permittivity": 7.13, "refractive_index_at_589_nm": 2.93, "refractive_index_at_589_nm_by_polarisation": {"across c": 2.93, "along c": 2.92}, "birefringence_at_long_wavelengths": 0.014, "birefringence_at_589_nm": 0.009, "abbe_number": null, "onset_of_direct_absorption_at_1_per_μm_eV": 2.53, "onset_above_band_gap_eV": 0.21, "onset_of_direct_absorption_at_10_per_μm_eV": 3.0, "direct_absorption_at_589_nm_per_μm": 0, "efficiency_of_an_ideal_solar_cell_0.5_μm_thick_by_direct_absorption_percent": 10.9}, "ground_state": {"method": "r²SCAN", "program": "dft", "energy_above_hull_meV_per_atom": 0, "magnetic_order": "antiferromagnetic"}, "notes_on_the_results": {"notes": ["Every transition is moved up by 0.87 eV, which makes the least direct gap 2.48 eV, as in HSE06. The band gap in HSE06 is 2.32 eV, and without phonons nothing is absorbed between the two.", "The transition across r²SCAN's least direct gap is weak: its Kane energy 2|p|²/m is 0.06 eV, as a mean over polarisations (0.09 across c and 0.00 along c). That is summed over the 2 transitions within about 0.03 eV of the lowest. The first transition at that point whose mean Kane energy is 1 eV or more lies 1.27 eV higher.", "Some polarisation reaches 1 per μm at 2.52 eV, and at 2.74 eV all of them do, a spread of 0.22 eV. By axis, it is first reached at 2.52 eV across c and 2.74 eV along c.", "Up to 9 eV, the mean ε₂, smoothed, has peaks of 6.4 at 3.3 eV and 8.1 at 5.2 eV.", "The mean index rises by 0.3908 from 656 to 486 nm, for an Abbe number of 4.9, which doesn't count, since the crystal absorbs at or near those wavelengths.", "Sunlight (AM1.5G) offers 8.7 mA/cm² above the band gap of 2.32 eV, of which a film 500 nm thick on a mirror, with no reflection at its front, absorbs 5.9 by direct transitions. With only the radiative loss of a perfect absorber with that gap, a film's efficiency would be 10.9%.", "The remaining notes are on the crystal's structure and ground state.", "Without a U, the gap in r²SCAN of a compound with moments on an open d shell can be several times too narrow."]}, "run_times": {"this_property": ["HSE06 single point with band energies (28 atoms, 16 k-points, bands at 2 k-points, spin-polarised): 58 s on 16 vCPUs (AMD EPYC).", "r²SCAN single point with independent-particle optics, 2 runs (28 atoms, 98 k-points, spin-polarised): 36 s (1 k-point for the optics, 94 empty bands) and 14 min (152 empty bands) on 16 vCPUs (AMD EPYC).", "Together these used 4.3 vCPU-hours."]}}